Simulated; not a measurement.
{"formula": "Ir2GaAl3", "space_group": "Pmc2_1", "property": "relaxed structure and formation energy", "method": {"name": "r²SCAN", "program": "our DFT code", "known_error": "On alloys and other crystals with few anions or none in our tests, it missed measured formation enthalpies by 0.05 eV per atom and volumes by 1.5% on average. Its competing phases and elements may have used any of our builds. Put on one zero, their energies agreed within 0.13 meV per atom in nine of ten, but about one magnetic run in fifty ended in another state."}, "notes": ["A learned potential took the relaxation's first steps, and DFT finished it. No distortion of lower symmetry was looked for, except any that an order of spins or orbitals brings, so the crystal may be unstable against one.", "The values with spin–orbit coupling rest on a further run, with no atom moved. All the others leave it out. In our tests on six compounds, our DFT code and VASP differed by 0.01 eV per atom on average in the coupling's effect on the formation energy.", "The hull is built from a list of measured and predicted phases of these elements, in the same method. Most of those were relaxed by a learned potential and then loosely by DFT, which in a few left the potential's cell as it was.", "In our tests the cohesive energies of 22 transition metals missed by 0.4 eV per atom on average, and a compound carries its elements' errors in proportion.", "The states at the Fermi level are averaged over about 0.1 eV.", "A label such as Ir1 counts that element's sites, in the structure's order.", "The formation energy is relative to fcc Ir, α-Ga and fcc Al.", "Our list of phases has no other structure of this formula, so none was compared."], "structure": {"cell": {"a": 3.866, "b": 8.104, "c": 5.672}, "sites": [["Ir", "2a", 0, 0.084, 0], ["Ir", "2b", 0.5, 0.4108, 0.4921], ["Ga", "2a", 0, 0.3977, 0.8081], ["Al", "2a", 0, 0.2206, 0.3997], ["Al", "2b", 0.5, 0.0971, 0.6856], ["Al", "2b", 0.5, 0.2811, 0.0922]], "relaxed_in": "r²SCAN", "before_relaxation": {"source": "a calculated one from the Alexandria database", "space_group": "Pmc2_1", "cell": {"a": 3.924, "b": 8.113, "c": 5.716}, "sites": [["Ir", "2a", 0, 0.0845, 0], ["Ir", "2b", 0.5, 0.4097, 0.4941], ["Ga", "2a", 0, 0.4005, 0.8105], ["Al", "2a", 0, 0.2212, 0.4], ["Al", "2b", 0.5, 0.0953, 0.6848], ["Al", "2b", 0.5, 0.2799, 0.0937]]}}, "values": {"formation_energy_eV_per_atom": -0.752, "energy_above_hull_meV_per_atom": 42, "cohesive_energy_eV_per_atom": 5.4, "band_gap_eV": 0.0, "states_at_fermi_level_per_eV_per_atom": 0.23, "unenhanced_sommerfeld_coefficient_mJ_per_K2_per_mol_of_atoms": 0.54, "density_g_per_cm3": 10.0, "volume_Å3_per_atom": 14.81, "magnetic_order": "none", "formation_energy_with_spin_orbit_eV_per_atom": -0.736, "band_gap_with_spin_orbit_eV": 0.0, "states_at_fermi_level_with_spin_orbit_per_eV_per_atom": 0.23, "dimensions_of_bonding": 3, "is_polar": true, "nearest_neighbours_Å": {"Ir–Al": 2.5, "Ir–Ga": 2.64}, "neighbours": {"Ir1": "8 Al at 2.52 to 2.65 Å and 1 Ga at 2.77 Å", "Ir2": "5 Al at 2.50 to 2.77 Å and 4 Ga (2 at 2.64 and 2 at 2.69 Å)", "Ga": "5 Ir (2 at 2.64, 2 at 2.69 and 1 at 2.77 Å), 6 Al (3 at 2.69 to 2.72 and 3 at 3.14 to 3.19 Å) and 2 Ga at 3.28 Å", "Al1": "4 Ir (1 at 2.52 and 3 at 2.53 Å), 4 Al (2 at 2.65 and 2 at 2.71 Å) and 2 Ga at 2.72 and 3.14 Å", "Al2": "5 Ir (2 at 2.63, 2 at 2.65 and 1 at 2.77 Å), 6 Al (3 at 2.71 to 2.75 and 3 at 3.11 to 3.24 Å) and 2 Ga at 3.19 Å", "Al3": "4 Ir (1 at 2.50 and 3 at 2.56 Å), 4 Al (2 at 2.65, 1 at 2.75 and 1 at 3.11 Å) and 2 Ga at 2.69 Å"}, "shortest_distances_of_other_pairs_Å": {"Ir–Ir": 3.15}, "lowest_mixture_of_other_formulas": [{"formula": "IrAl2", "space_group": "Cmcm", "share_of_atoms": 0.594, "formation_energy_eV_per_atom": -0.881, "structure_is_by_analogy": true}, {"formula": "IrAl", "space_group": "Pm-3m", "share_of_atoms": 0.208, "formation_energy_eV_per_atom": -1.037, "structure_is_from": "the Materials Project"}, {"formula": "Ir3Ga16", "space_group": "Ccce", "share_of_atoms": 0.198, "formation_energy_eV_per_atom": -0.278, "structure_is_by_analogy": true}], "energy_above_that_mixture_meV_per_atom": 42}, "notes_on_the_results": {"notes": ["No lower state came from starting with parallel spins."]}, "run_times": {"relaxation_and_ground_state": ["The learned potential PET-MAD, first guess at the structure, which DFT may not use (12 atoms): 23 s on 4 vCPUs (AMD EPYC).", "Our DFT code, r²SCAN single point, 5 runs (12 atoms): from 15 s (200 k-points, light settings) to 34 s (490 k-points) on 4 vCPUs (AMD EPYC), summing to 2.0 min.", "Our DFT code, r²SCAN relaxation, 2 runs (12 atoms): 15 s (210 k-points, 8 steps) and 15 s (490 k-points, 4 steps) on 16 vCPUs (AMD EPYC).", "Our DFT code, r²SCAN single point with band energies (12 atoms, 240 k-points, bands at 240 k-points): 15 s on 16 vCPUs (AMD EPYC).", "Our DFT code, r²SCAN single point with density of states (12 atoms, 108 k-points, 864-point k-mesh for the density of states): 12 s on 16 vCPUs (AMD EPYC).", "Our DFT code, r²SCAN+SOC single point with density of states (12 atoms, 108 k-points, 864-point k-mesh for the density of states): 36 s on 16 vCPUs (AMD EPYC).", "Together these used 34 vCPU-minutes."]}}